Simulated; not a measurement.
{"formula": "Na2MnSe2", "space_group": "Ibam", "property": "relaxed structure and formation energy", "method": {"name": "r²SCAN+rVV10", "program": "dft"}, "notes": ["A learned potential took the relaxation's first steps, and DFT finished it. No distortion of lower symmetry was looked for, except any that an order of spins or orbitals brings, so the crystal may be unstable against one.", "The hull is built from a list of measured and predicted phases of these elements, in the same method. Most of those were relaxed by a learned potential and then loosely by DFT, which in a few left the potential's cell as it was.", "In our tests the cohesive energies of 22 transition metals missed by 0.4 eV per atom on average, and a compound carries its elements' errors in proportion.", "The formation energy is relative to bcc Na, antiferromagnetic δ-Mn (lower in r²SCAN+rVV10 than its usual form) and trigonal Se.", "Our list of phases has no other structure of this formula, so none was compared.", "Without a U, the gap in r²SCAN+rVV10 of a compound with moments on an open d shell can be several times too narrow.", "r²SCAN+rVV10 can choose the wrong magnetic order, or give one to a crystal that really has none."], "values": {"formation_energy_eV_per_atom": -1.173, "energy_above_hull_meV_per_atom": 0, "cohesive_energy_eV_per_atom": 3.4, "band_gap_eV": 2.47, "gap_is_direct": false, "least_direct_gap_eV": 2.56, "density_g_per_cm3": 3.66, "volume_Å3_per_atom": 23.52, "magnetic_order": "antiferromagnetic", "kind_of_order_is_decided_in_this_method": true, "net_moment_μB_per_formula_unit": 0.0, "dimensions_of_bonding": 3, "is_polar": false, "nearest_neighbours_Å": {"Mn–Se": 2.51, "Na–Se": 2.89}, "neighbours": {"Na": "5 Se at 2.89 to 3.12 Å and 2 Mn at 3.23 Å", "Mn": "4 Se at 2.51 Å, 2 Mn at 2.97 Å and 4 Na at 3.23 Å [MnSe₄ tetrahedron, angles 107 to 115°]", "Se": "2 Mn at 2.51 Å (73° apart) and 5 Na at 2.89 to 3.12 Å"}, "shortest_distances_of_other_pairs_Å": {"Na–Na": 3.62}, "lowest_mixture_of_other_formulas": [{"formula": "Na2Mn2Se3", "space_group": "C2/c", "share_of_atoms": 0.56, "formation_energy_eV_per_atom": -1.115, "structure_is_from": "the Materials Project"}, {"formula": "Na6MnSe4", "space_group": "P6_3mc", "share_of_atoms": 0.44, "formation_energy_eV_per_atom": -1.217, "structure_is_from": "the Materials Project"}], "energy_above_that_mixture_meV_per_atom": -13}, "structure": {"cell": {"a": 6.757, "b": 11.708, "c": 5.946}, "sites": [["Na", "8j", 0.1523, 0.3591, 0], ["Mn", "4a", 0, 0, 0.25], ["Se", "8j", 0.2216, 0.1154, 0]], "relaxed_in": "r²SCAN+rVV10", "before_relaxation": {"source": "a calculated one from the Alexandria database", "space_group": "Ibam", "cell": {"a": 6.88, "b": 11.759, "c": 6.228}, "sites": [["Na", "8j", 0.151, 0.3588, 0], ["Mn", "4a", 0, 0, 0.25], ["Se", "8j", 0.2212, 0.1132, 0]]}}, "notes_on_the_results": {"notes": ["Through its 5 Se, Na shares edges with 7 Na and 2 Mn, and corners with 6 Na (Na–Se–Na 93 to 173°) and 6 Mn. Through its 4 Se, Mn shares edges with 4 Na and 2 Mn, and corners with 12 Na.", "The relaxed crystal is itself among the listed phases, one built by analogy with a form of K₂MnSe₂.", "The band gap is indirect, from a point near k = (0, 0, 0.46) to Γ. The least direct gap lies at Γ. Here k is in the reciprocal axes of the conventional cell."], "on_the_method": {"known_error": "On compounds with a large volume per atom in our tests, it missed measured formation enthalpies by 0.06 eV per atom and volumes by 1.7% on average. Its competing phases and elements may have used any of our builds. Put on one zero, their energies agreed within 0.13 meV per atom in nine of ten, but about one magnetic run in fifty ended in another state."}}, "run_times": {"relaxation_and_ground_state": ["The learned potential PET-OMat, first guess at the structure, which DFT may not use (10 atoms): 10 s on 4 vCPUs (Intel Xeon).", "r²SCAN+rVV10 single point, 7 runs (spin-polarised): from 7 s (10 atoms, 36 k-points, light settings) to 15 s (20 atoms, 16 k-points, light settings) on 4 vCPUs (AMD EPYC), summing to 79 s.", "r²SCAN+rVV10 single point, 6 runs (spin-polarised): from 8 s (20 atoms, 24 k-points, light settings) to 14 s (10 atoms, 200 k-points) on 16 vCPUs (AMD EPYC), summing to 59 s.", "r²SCAN+rVV10 relaxation, 2 runs (10 atoms, 48 k-points, spin-polarised): 7 s (5 steps) and 12 s (6 steps) on 16 vCPUs (AMD EPYC).", "r²SCAN+rVV10 single point with band energies, 2 runs (10 atoms, 200 k-points, spin-polarised): 14 s (bands at 12 k-points) and 20 s (bands at 66 k-points) on 16 vCPUs (AMD EPYC).", "Together these used 36 vCPU-minutes."]}}